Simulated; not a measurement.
{"formula": "Rb2NaTiF6", "space_group": "Immm", "property": "relaxed structure and formation energy", "method": {"name": "r²SCAN+U (U = 1.4 eV on Ti)", "program": "dft", "known_error": "On oxides and halides with a U in our tests, it missed measured formation enthalpies by 0.03 eV per atom and volumes by 1% on average. Its competing phases and elements may have used any of our builds. Put on one zero, their energies agreed within 0.13 meV per atom in nine of ten, but about one magnetic run in fifty ended in another state."}, "notes": ["The hull is built from a list of measured and predicted phases of these elements, in the same method. Most of those were relaxed by a learned potential and then loosely by DFT, which in a few left the potential's cell as it was.", "The energies of the metals with a U, and of O₂, F₂ and Cl₂, each have a shift that is fitted to measured formation enthalpies.", "In our tests on fluorides of Cr and Co, the method favoured the metal's higher valence by about 0.2 eV per metal atom, which bears on the energy above the hull.", "A label such as F1 counts that element's sites, in the structure's order.", "The formation energy is relative to bcc Rb, bcc Na, Ti's fitted energy and F₂'s fitted energy.", "In our tests on five chlorides and bromides, the gap in r²SCAN with a U was up to 1.5 eV too narrow. We have tested no fluoride, whose gap may be several eV too narrow.", "r²SCAN+U can choose the wrong magnetic order, or give one to a crystal that really has none.", "A U can give moments to a compound with one d electron that really has none, as it does the metal SrVO₃, and VO₂, whose ions really pair.", "With a U, an order of the d orbitals can distort a crystal far more than it really does."], "caution": "Some of these results are doubtful; see the notes after them.", "structure": {"cell": {"a": 5.943, "b": 6.047, "c": 8.558}, "sites": [["Rb", "4i", 0, 0, 0.2512], ["Na", "2b", 0, 0.5, 0.5], ["Ti", "2d", 0.5, 0, 0.5], ["F", "4j", 0.5, 0, 0.2653], ["F", "8n", 0.2294, 0.2649, 0]], "relaxed_in": "r²SCAN+U (U = 1.4 eV on Ti)", "before_relaxation": {"source": "a calculated one from the Materials Project", "space_group": "Fm-3m", "cell": {"a": 8.665}, "sites": [["Rb", "8c", 0.25, 0.25, 0.25], ["Na", "4a", 0, 0, 0], ["Ti", "4b", 0.5, 0.5, 0.5], ["F", "24e", 0.2693, 0, 0]]}}, "values": {"formation_energy_eV_per_atom": -3.379, "energy_above_hull_meV_per_atom": 0, "band_gap_eV": 1.97, "gap_is_direct": true, "least_direct_gap_eV": 1.97, "density_g_per_cm3": 3.84, "volume_Å3_per_atom": 15.38, "magnetic_order": "ferromagnetic", "kind_of_order_is_decided_in_this_method": false, "net_moment_μB_per_formula_unit": 1.0, "dimensions_of_bonding": 3, "is_polar": false, "nearest_neighbours_Å": {"Ti–F": 1.97, "Na–F": 2.27, "Rb–F": 2.97}, "neighbours": {"Rb": "12 F at 2.97 to 3.03 Å [RbF₁₂ cuboctahedron]", "Na": "6 F at 2.27 Å [NaF₆ octahedron]", "Ti": "6 F (4 at 1.97 and 2 at 2.01 Å) [TiF₆ octahedron]", "F1": "1 Ti at 2.01 Å, 1 Na at 2.27 Å and 4 Rb (2 at 2.97 and 2 at 3.03 Å)", "F2": "1 Ti at 1.97 Å, 1 Na at 2.27 Å and 4 Rb (2 at 3.01 and 2 at 3.02 Å)"}, "shortest_distances_of_other_pairs_Å": {"Rb–Ti": 3.66, "Rb–Na": 3.67}, "lowest_mixture_of_other_formulas": [{"formula": "Rb3TiF6", "space_group": "C2/m", "share_of_atoms": 0.667, "formation_energy_eV_per_atom": -3.329, "structure_is_from": "Alexandria"}, {"formula": "Na3TiF6", "space_group": "P2_1/c", "share_of_atoms": 0.333, "formation_energy_eV_per_atom": -3.308, "structure_is_from": "the Materials Project"}], "energy_above_that_mixture_meV_per_atom": -57}, "notes_on_the_results": {"notes": ["A learned potential took the relaxation's first steps, and DFT finished it. Its relaxation looked for no distortion of lower symmetry, except any that an order of spins or orbitals brings. A separate calculation of its harmonic phonons, in the same method, gave an imaginary mode. That may mean that the crystal would distort at 0 K, but in a metal or a magnet it can also be only an error of that calculation. These values are for the structure as given.", "The lowest orders that were compared lie within 1 meV per magnetic atom of each other, so in this method the crystal would order only below about 10 K, if at all, unless other pairs of spins couple more strongly.", "The crystal's relaxation began in space group Fm-3m with 10 atoms in the primitive cell, and didn't keep that symmetry.", "Through its 6 F, Na shares corners with 6 Ti. Through its 6 F, Ti shares corners with 6 Na. That count leaves out Rb.", "No other structure of this formula was found to lie lower.", "The magnetic order is undecided, since the lowest states are too close to rank with confidence.", "The gap depends on the order: in r²SCAN+U and on the same k-points, another state, with opposed spins and no net moment, has a gap that is 0.05 eV wider.", "Occupations of the d shells' natural orbitals, out of 1 for each spin, with U = 1.4 eV on Ti: Ti, majority 0.99, 0.19, 0.18, 0.10 × 2 and minority 0.18, 0.17, 0.09 × 2, 0.07.", "The electrons with a U may settle in several states, and this is the lowest that a search found in this cell. The orbitals with a U have less symmetry than the starting structure, and the atoms were free to follow.", "The band gap is direct, at the zone-boundary point k = (0, 0, 1). Both edges of the gap belong to the majority spin. Here k is in the reciprocal axes of the conventional cell."]}, "run_times": {"relaxation_and_ground_state": ["r²SCAN+U single point (10 atoms, 4×4×4 k-mesh, spin-polarised): 9 s on 4 vCPUs (AMD EPYC).", "r²SCAN+U search for the lowest filling of the orbitals, 3 runs (10 atoms, 16 k-points, spin-polarised, light settings): 4 to 56 s each on 4 vCPUs (AMD EPYC), summing to 1.7 min.", "r²SCAN+U single point, 14 runs: from 6 s (10 atoms, 4×4×4 k-mesh, light settings) to 14 s (20 atoms, 32 k-points, spin-polarised, light settings) on 4 vCPUs (AMD EPYC), summing to 2.2 min.", "r²SCAN+U relaxation, 3 runs (10 atoms, 4×4×4 k-mesh, spin-polarised): from 16 s (5 steps) to 19 s (7 steps) on 4 vCPUs (AMD EPYC), summing to 54 s.", "r²SCAN+U relaxation, 2 runs (spin-polarised, 2 steps): 13 s (10 atoms, 288 k-points) and 15 s (20 atoms, 144 k-points) on 16 vCPUs (AMD EPYC).", "r²SCAN+U single point with band energies, 2 runs (10 atoms, 288 k-points, spin-polarised): 8 s (bands at 24 k-points) and 12 s (bands at 92 k-points) on 16 vCPUs (AMD EPYC).", "r²SCAN+U single point with band energies (10 atoms, 288 k-points, bands at 8 k-points, spin-polarised): 15 s on 4 vCPUs (AMD EPYC).", "Together these used 34 vCPU-minutes."]}}